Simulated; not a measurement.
{"formula": "K2HfBr2Cl4", "space_group": "C2/m", "property": "band gap", "method": {"name": "HSE06, without phonons or spin–orbit coupling, but for the values that name the coupling", "program": "dft"}, "notes": ["HSE06's band edges were sought on its k-mesh, at points where the ground state's bands lie at or near their edges, and where its own levels pointed to a narrower gap. So a place that symmetry doesn't fix is usually taken from those bands, and is only rough.", "The change that spin–orbit coupling makes to the gap is from HSE06 made self-consistent with it.", "Coordinates of k are in the reciprocal axes of the conventional cell."], "values": {"band_gap_eV": 5.05, "gap_type": "indirect, but nearly direct", "valence_top_at": "near k = (0.1, 0, −0.16)", "conduction_bottom_at": "Γ", "least_direct_gap_eV": 5.06, "least_direct_gap_at": "near k = (0.04, 0, −0.09)", "band_gap_with_spin_orbit_eV": 4.87, "gap_type_with_spin_orbit": "direct, or nearly so", "least_direct_gap_with_spin_orbit_eV": 4.87}, "structure": {"cell": {"a": 12.504, "b": 7.031, "c": 7.184, "beta": 124.89}, "sites": [["K", "4i", 0.2472, 0, 0.7728], ["Hf", "2a", 0, 0, 0], ["Br", "4i", 0.2503, 0, 0.3182], ["Cl", "8j", 0.0339, 0.2445, 0.7965]], "relaxed_in": "r²SCAN+rVV10", "starting_structure": "a calculated one, made by putting other elements into a structure from the Materials Project or the Crystallography Open Database and relaxing it with the learned potential PET-OMat"}, "ground_state": {"method": "r²SCAN+rVV10", "program": "dft", "energy_above_hull_meV_per_atom": 6, "band_gap_eV": 4.2, "band_gap_with_spin_orbit_eV": 4.03, "magnetic_order": "none"}, "notes_on_the_results": {"notes": ["At their nearest, the two edges' k-points lie 0.14 Å⁻¹ apart."], "on_the_method": {"known_error": "In our tests on ten ionic halides to which it gave 4 to 6 eV, HSE06 was 1.1 to 2.6 eV narrower than the measured band gap."}}, "run_times": {"this_property": ["HSE06 single point with band energies, 2 runs (9 atoms): 12 s (3×3×3 k-mesh, bands at 8 k-points) and 14 s (16 k-points, bands at 3 k-points) on 16 vCPUs (Intel Xeon).", "HSE06+SOC single point with band energies (9 atoms, 16 k-points, bands at 3 k-points): 83 s on 16 vCPUs (Intel Xeon).", "Together these used 29 vCPU-minutes."]}}